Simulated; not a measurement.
{"fragment": "C", "formula": "C", "covered_by": "Si*, 9 in the cell, or 7.8 a nm²", "face": "NiSi(111)", "about": "Part of a network of reactions for the thermal atomic layer deposition of NiSi on itself. The slab was cut from the crystal at rev-vdW-DF2's lattice (a = 5.156, b = 3.364, c = 5.600 Å), and is 8.2 Å thick, with its lowest 57% of atoms held and Ni and Si outermost. In rev-vdW-DF2 it had the lowest surface energy, by only 1 to 3%, of 39 endings of 9 low-index faces that aren't polar, each in its smallest cell, at chemical potentials midway between those of the film's equilibria with its two neighbouring solids. In rev-vdW-DF2's tests of this slab with Cl, CO and an adatom, a finer k-mesh than the energies' moved an energy of adsorption by up to 0.01 eV (0.8%), a wider cell (where the site was the same) by 0.009 eV (0.7%), and more held layers by 0.03 eV (2.3%), where the percentages are of those energies' mean size.", "method": "Plane-wave PAW DFT in our DFT code. rev-vdW-DF2 made the structures and vibrations, from starts that learned potentials proposed, and r²SCAN+rVV10, optB88-vdW and RPBE are single points on those structures. optB88-vdW is close kin to rev-vdW-DF2, so their agreement shows little. RPBE has no dispersion, so it binds large fragments too weakly, to the slab and to each other. A star marks what is adsorbed. Energies are electronic, with no zero-point energy unless they say so. PET-MAD ran with D3 dispersion. The slab is Ni42Si48, with its lowest 51 atoms held, in a cell of 1.16 nm² by 25 Å, with a dipole correction. Its k-mesh is 2×2 shifted for structures and 3×3 shifted for energies, which are extrapolated from a Gaussian smearing of 0.2 eV. Each energy had a search for lower electronic states. rev-vdW-DF2's also tested for a magnet, and the other methods have spin only where it found one. In a bond or a structure the slab's atoms are marked (s) and the layer's (l), and z is from the slab's highest atom under the layer alone. Atoms count as bonded within 1.22 times the sum of their covalent radii plus 0.1 Å, and hollows of different stacking aren't told apart. Wavenumbers are with the slab held still, so by the reduced mass the stretch of a bond to one of its atoms is too low, by up to about half where that atom is much the lighter. The layer is held still too, so the stretch of a heavy atom's bond to one of its light atoms can be several times too low. The layer serves as the surface. Its atoms stay near their places in the lowest arrangement found in which all touch the slab, and none of the slab's moves by over about 1.8 Å. Each energy is taken against that layer alone. Whatever the equation names is added to the whole layer. Whether such a layer would form, or last at a process's temperature, isn't tested here.", "the_layer_alone_in_rev-vdW-DF2": {"copies_by_their_bonds": {"Si to 1 Ni and 3 Si": 2, "Si to 1 Ni and 1 Si": 2, "Si to 2 Ni and 3 Si": 2, "Si to 1 Ni and 2 Si": 1, "Si to 2 Ni and 1 Si": 1, "Si to 3 Si": 1}, "contacts_of_bonding_length_between_copies": {"Si–Si": 8}}, "known_errors": ["Against 9 binding energies of H, O and small molecules on Ru, Rh and Ir, derived from measurements, the mean absolute error was 0.33 eV (29% of the mean size) in rev-vdW-DF2, 0.49 (43%) in r²SCAN+rVV10, 0.33 (29%) in optB88-vdW and 0.29 (25%) in RPBE. In rev-vdW-DF2, all of them were too strong. RPBE's error is mostly that of NH₃ and two alkanes, which it binds too weakly or not at all. In rev-vdW-DF2, 7 differences between them of over 0.2 eV (0.61 on average) were 25% off, and 100% had the right sign. So rev-vdW-DF2 missed our pass mark (0.2 eV and 25%, with differences under 50% off and 85% right in sign). Trends between faces are barely tested. No measured case had a halogen, a precursor or a large ligand, or was on Mo or a compound.", "That check is of clean faces. Among spectators only two values were checked, water's binding among O on Ru and CO's barrier to burning among O on Rh (with 0.44 of a layer, against the measured 0.5), and the mean absolute error was 0.18 eV (20% of the mean size) in rev-vdW-DF2, 0.33 (37%) in r²SCAN+rVV10, 0.18 (21%) in optB88-vdW and 0.27 (30%) in RPBE. These are too few for a pass.", "A lower arrangement may exist. A fragment that is no step's reactant has seldom had such a start.", "Of 161 random states and tops on covered faces, a search twice as long from another seed found one lower by over 0.1 eV for 29 (18%), by 1.12 eV at most, and only a higher one for 25. It found one for 1 of the 2 that had none.", "In 14 random cases with no spin in the narrower cells, VASP's r²SCAN+rVV10 gave the saddles' heights over their two ends within 0.008 eV of this program's on average (1.0% of their mean size), and 0.04 eV at worst."], "search": "The learned potential PET-MAD relaxed 32 starts. Another learned potential relaxed the lowest again, with more starts. DFT relaxed 2 of the proposed structures.", "reaction": "CH4(g) → C* + 2 H2(g)", "its_energy_eV": {"covered": {"rev-vdW-DF2": 1.51, "r²SCAN+rVV10": 1.65, "optB88-vdW": 1.48, "RPBE": 1.92, "range": "0.44 eV, 27% of their mean size (0.17 eV without RPBE)", "signs": "agree"}, "clean": {"rev-vdW-DF2": 1.96, "r²SCAN+rVV10": 1.93, "optB88-vdW": 1.96, "RPBE": 2.26}}, "rise_from_the_clean_face_eV": {"rev-vdW-DF2": -0.46, "r²SCAN+rVV10": -0.28, "optB88-vdW": -0.48, "RPBE": -0.34, "range": "0.20 eV, 51% of their mean size (0.20 eV without RPBE)", "signs": "agree"}, "in_rev-vdW-DF2": {"bonded": "C to 4 Si", "bonded_on_the_clean_face": "C to 1 Ni and 3 Si", "bonds_to_the_slab_Å": {"C1–Si(l)": [1.88, 1.89], "C1–Si(s)": [1.92, 1.92]}, "bader_charge_e": -2.62, "work_function_eV": {"the_layer_alone": 4.68, "with_it": 4.65}, "wavenumbers_cm-1": "449 592 754", "structure_Å": "C1 0.00 0.00 0.79; Si(s) -0.58 1.45 -0.33; Si(s) 0.97 -0.65 -0.73; Si(l) 1.63 -0.38 1.64; Si(l) -1.75 -0.55 1.24"}, "doubts": ["Some of these results are doubtful; see the notes after them."], "notes_on_the_results": {"doubts": ["C* moves an atom of the slab or the layer by 1.06 Å, so it doesn't simply lie on the face as that was cut.", "C* on the clean face moves distant atoms of the slab by up to 0.46 Å, so its energy may include a change of the face itself."]}, "run_times": ["a search for a fragment's layers with the learned potential PET-MAD (111 atoms): 1,681 s on 16 vCPUs (AMD EPYC).", "anneals by molecular dynamics, and relaxations with a learned potential, and not DFT (99 atoms): 115 s on one shared H100.", "relaxations with a learned potential, and not DFT, 2 runs (99 to 100 atoms): 1 to 6 s each on one shared H100.", "rev-vdW-DF2 relaxation of a slab in our DFT code, 7 runs (99 to 100 atoms): 56 to 261 s each on 16 vCPUs (AMD EPYC, Intel Xeon).", "rev-vdW-DF2 single point on a slab in our DFT code, with a search for lower electronic states, 3 runs (99 to 100 atoms): 49 to 357 s each on 16 vCPUs (AMD EPYC, Intel Xeon).", "a search for a fragment's poses with the learned potential PET-MAD (100 atoms): 102 s on 16 vCPUs (AMD EPYC).", "r²SCAN+rVV10 single point on a slab in our DFT code, with a search for lower electronic states, 2 runs (99 to 100 atoms): 164 to 215 s each on 16 vCPUs (AMD EPYC).", "optB88-vdW single point on a slab in our DFT code, with a search for lower electronic states, 2 runs (99 to 100 atoms): 69 to 92 s each on 16 vCPUs (AMD EPYC, Intel Xeon).", "RPBE single point on a slab in our DFT code, with a search for lower electronic states, 2 runs (99 to 100 atoms): 45 to 51 s each on 16 vCPUs (AMD EPYC).", "rev-vdW-DF2 force constants of an adsorbate by finite differences in our DFT code (100 atoms): 95 s on 16 vCPUs (AMD EPYC)."]}